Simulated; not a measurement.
{"formula": "SrPt2Ge", "space_group": "Pnma", "property": "relaxed structure and formation energy", "method": {"name": "r²SCAN", "program": "our DFT code", "known_error": "On alloys and other crystals with few anions or none in our tests, it missed measured formation enthalpies by 0.05 eV per atom and volumes by 1.5% on average. Its competing phases and elements may have used any of our builds. Put on one zero, their energies agreed within 0.13 meV per atom in nine of ten, but about one magnetic run in fifty ended in another state."}, "notes": ["A learned potential took the relaxation's first steps, and DFT finished it. No distortion of lower symmetry was looked for, except any that an order of spins or orbitals brings, so the crystal may be unstable against one.", "The values with spin–orbit coupling rest on a further run, with no atom moved. All the others leave it out. In our tests on six compounds, our DFT code and VASP differed by 0.01 eV per atom on average in the coupling's effect on the formation energy.", "The hull is built from a list of measured and predicted phases of these elements, in the same method. Most of those were relaxed by a learned potential and then loosely by DFT, which in a few left the potential's cell as it was.", "In our tests the cohesive energies of 22 transition metals missed by 0.4 eV per atom on average, and a compound carries its elements' errors in proportion.", "The states at the Fermi level are averaged over about 0.1 eV.", "The formation energy is relative to fcc Sr (ferromagnetic in r²SCAN, unlike the real metal; the moments lower that metal by about 8 meV per Sr atom), fcc Pt and diamond Ge."], "values": {"formation_energy_eV_per_atom": -0.822, "energy_above_hull_meV_per_atom": 69, "cohesive_energy_eV_per_atom": 5.08, "band_gap_eV": 0.0, "states_at_fermi_level_per_eV_per_atom": 0.36, "unenhanced_sommerfeld_coefficient_mJ_per_K2_per_mol_of_atoms": 0.84, "density_g_per_cm3": 11.49, "volume_Å3_per_atom": 19.89, "magnetic_order": "none", "formation_energy_with_spin_orbit_eV_per_atom": -0.78, "band_gap_with_spin_orbit_eV": 0.0, "states_at_fermi_level_with_spin_orbit_per_eV_per_atom": 0.37, "dimensions_of_bonding": 3, "is_polar": false, "nearest_neighbours_Å": {"Pt–Ge": 2.54, "Sr–Pt": 3.03}, "neighbours": {"Sr": "10 Pt at 3.03 to 3.65 Å, 3 Ge (1 at 3.10, 1 at 3.18 and 1 at 3.21 Å) and 2 Sr at 3.84 Å [2 more Ge at 3.84 Å]", "Pt": "3 Ge (1 at 2.54, 1 at 2.60 and 1 at 2.69 Å), 2 Pt at 2.71 and 2.87 Å and 4 Sr (1 at 3.03, 2 at 3.24 and 1 at 3.35 Å) [2 more Pt at 3.33 Å]", "Ge": "6 Pt (2 at 2.54, 2 at 2.60 and 2 at 2.69 Å) and 3 Sr (1 at 3.10, 1 at 3.18 and 1 at 3.21 Å) [2 more Sr at 3.84 Å]"}, "lowest_mixture_of_other_formulas": [{"formula": "SrPt2Ge2", "space_group": "P2_1/c", "share_of_atoms": 0.625, "formation_energy_eV_per_atom": -0.858, "structure_is_by_analogy": true}, {"formula": "SrPt2", "space_group": "Fd-3m", "share_of_atoms": 0.375, "formation_energy_eV_per_atom": -0.946, "structure_is_from": "the Materials Project"}], "energy_above_that_mixture_meV_per_atom": 69}, "structure": {"cell": {"a": 7.714, "b": 6.969, "c": 5.92}, "sites": [["Sr", "4c", 0.0205, 0.25, 0.134], ["Pt", "8d", 0.1642, 0.0557, 0.5938], ["Ge", "4c", 0.3652, 0.25, 0.8633]], "relaxed_in": "r²SCAN", "before_relaxation": {"source": "a calculated one from the Alexandria database", "space_group": "Pnma", "cell": {"a": 7.779, "b": 7.062, "c": 5.911}, "sites": [["Sr", "4c", 0.0215, 0.25, 0.1323], ["Pt", "8d", 0.1662, 0.0555, 0.5945], ["Ge", "4c", 0.3678, 0.25, 0.8648]]}}, "notes_on_the_results": {"notes": ["Another structure of this formula, one built by analogy with a form of SrNi₂Ge, in space group P6_3/mmc, lies 48 meV per atom above the crystal.", "No lower state came from starting with parallel spins."]}, "run_times": {"relaxation_and_ground_state": ["The learned potential PET-MAD, first guess at the structure, which DFT may not use (16 atoms): 13 s on 4 vCPUs (Intel Xeon).", "Our DFT code, r²SCAN single point, 2 runs (16 atoms): 29 s (120 k-points, light settings) and 33 s (36 k-points, spin-polarised) on 4 vCPUs (Intel Xeon).", "Our DFT code, r²SCAN single point, 3 runs (16 atoms): from 10 s (120 k-points, spin-polarised, light settings) to 21 s (300 k-points) on 16 vCPUs, summing to 44 s.", "Our DFT code, r²SCAN relaxation (16 atoms, 120 k-points, 6 steps): 16 s on 16 vCPUs (AMD EPYC).", "Our DFT code, r²SCAN single point with band energies (16 atoms, 160 k-points, bands at 148 k-points): 64 s on 16 vCPUs (Intel Xeon).", "Our DFT code, r²SCAN single point with density of states (16 atoms, 64 k-points, 512-point k-mesh for the density of states): 35 s on 16 vCPUs (Intel Xeon).", "Our DFT code, r²SCAN+SOC single point with density of states (16 atoms, 64 k-points, 512-point k-mesh for the density of states): 2.3 min on 16 vCPUs (Intel Xeon).", "Together these used 84 vCPU-minutes."]}}